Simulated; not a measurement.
{"material": "amorphous Hf₀.₇Al₀.₃O₁.₈₅ on GaN", "family": "amorphous insulators on GaN and silicon carbide", "design": {"channel": "GaN", "host": "Hf", "guest": "Al", "share": 0.3, "nitrogen": 0}, "what": "one periodic stack of amorphous Hf₀.₇Al₀.₃O₁.₈₅ and GaN(0001), with two interfaces", "formula": "Al12Ga120Hf28H18N120O83", "method": "Quenched from the melt with the learned potential PET-MAD, and partly relaxed in r²SCAN with the channel's inner planes held. The barriers use this stack's line-up, HSE06 edges for the channel, and dielectric-dependent PBE0 edges for the vibrating glass. The channel is two mirrored halves, whose backs are capped with hydrogen and face each other across a gap.", "check_against_measurements": {"summary": "Barriers for holes were compared with 18 photoemission values from three groups, mostly of simple oxides on GaN. A change of insulator within one group's values was 0.63 eV off, against 1.03 eV for predicting no change, but among the metal oxides alone it was hardly better than predicting no change. Barriers for electrons failed the same check (1.6 eV off, no better than no change), and oxynitrides, the interface's own dipole and the other properties are unchecked.", "properties": {"barrier for holes": {"bar": "missed, with an error in a change of 0.63 eV, where 0.5 was allowed and predicting no change gives 1.03", "least_change_taken_as_resolved": "0.65 eV"}}, "failed": {"barrier for electrons": "an error in a change of 1.63 eV, against a bar of 0.50 and 1.60 for predicting no change"}}, "caveats": ["The hybrid's gaps of these glasses can miss those of real films by about 2 eV either way. Silica's is 9.9 eV against a measured 8.9 (Afanas'ev and Stesmans, 2000), and MgO's barriers on GaN are 2.3 eV for holes and 0.1 for electrons, against a measured 1.2 and 2.8 (Supardan and colleagues, 2019)."], "caution": "Some of these results are doubtful; see the notes after them.", "against_photoemission": "This very pair wasn't compared. In the check's HfO₂ on GaN, the barrier for holes is 0.31 eV above the median of 2 series of measurements (whose values span 1.3 eV). This design may miss by another amount.", "quench_ps": 13.8, "barriers_ev": {"electrons": 2.586, "holes": 0.637}, "r2scan_gap_at_one_k_point_ev": 2.203, "largest_force_left_ev_angstrom": 0.093, "structure_from_learned_potential": {"lattice_angstrom": [[9.567, 5.524, 0.0], [-9.567, 5.524, 0.0], [0.0, 0.0, 45.407]], "sites_fractional": [["Ga", 0.9922, 0.4969, 0.6148], ["Ga", 0.1605, 0.8255, 0.6186], ["Ga", 0.9963, 0.9959, 0.6164], ["Ga", 0.1686, 0.3327, 0.6186], ["Ga", 0.3262, 0.6603, 0.6189], ["Ga", 0.3259, 0.1638, 0.6196], ["Ga", 0.5015, 0.5009, 0.6135], ["Ga", 0.6646, 0.8357, 0.618], ["Ga", 0.496, 0.9978, 0.6183], ["Ga", 0.6612, 0.3312, 0.6157], ["Ga", 0.8275, 0.6635, 0.6181], ["Ga", 0.8298, 0.1694, 0.6197], ["N", 0.1631, 0.6627, 0.6034], ["N", 0.3274, 0.9964, 0.6055], ["N", 0.1634, 0.1648, 0.6036], ["N", 0.3309, 0.4987, 0.6033], ["N", 0.4912, 0.8286, 0.6044], ["N", 0.4917, 0.3263, 0.603], ["N", 0.6682, 0.6722, 0.6026], ["N", 0.8339, 0.0051, 0.604], ["N", 0.6631, 0.1637, 0.6036], ["N", 0.8275, 0.4996, 0.6021], ["N", 0.9963, 0.8282, 0.6039], ["N", 0.9994, 0.3304, 0.6048], ["Ga", 0.1671, 0.6668, 0.5605], ["Ga", 0.3326, 0.9998, 0.5615], ["Ga", 0.1669, 0.1668, 0.5608], ["Ga", 0.3323, 0.5, 0.5604], ["Ga", 0.4986, 0.8324, 0.5612], ["Ga", 0.4984, 0.3313, 0.5602], ["Ga", 0.6681, 0.6686, 0.5602], ["Ga", 0.8335, 0.0012, 0.561], ["Ga", 0.6667, 0.1659, 0.5607], ["Ga", 0.8325, 0.5007, 0.5598], ["Ga", 0.9995, 0.8322, 0.5608], ["Ga", 0.9999, 0.3318, 0.5611], ["N", 0.0, 0.5, 0.5466], ["N", 0.1667, 0.8333, 0.5466], ["N", 0.0, 0.0, 0.5466], ["N", 0.1667, 0.3333, 0.5466], ["N", 0.3333, 0.6667, 0.5466], ["N", 0.3333, 0.1667, 0.5466], ["N", 0.5, 0.5, 0.5466], ["N", 0.6667, 0.8333, 0.5466], ["N", 0.5, 0.0, 0.5466], ["N", 0.6667, 0.3333, 0.5466], ["N", 0.8333, 0.6667, 0.5466], ["N", 0.8333, 0.1667, 0.5466], ["Ga", 0.0, 0.5, 0.5035], ["Ga", 0.1667, 0.8333, 0.5035], ["Ga", 0.0, 0.0, 0.5035], ["Ga", 0.1667, 0.3333, 0.5035], ["Ga", 0.3333, 0.6667, 0.5035], ["Ga", 0.3333, 0.1667, 0.5035], ["Ga", 0.5, 0.5, 0.5035], ["Ga", 0.6667, 0.8333, 0.5035], ["Ga", 0.5, 0.0, 0.5035], ["Ga", 0.6667, 0.3333, 0.5035], ["Ga", 0.8333, 0.6667, 0.5035], ["Ga", 0.8333, 0.1667, 0.5035], ["N", 0.1667, 0.6667, 0.4894], ["N", 0.3333, 1.0, 0.4894], ["N", 0.1667, 0.1667, 0.4894], ["N", 0.3333, 0.5, 0.4894], ["N", 0.5, 0.8333, 0.4894], ["N", 0.5, 0.3333, 0.4894], ["N", 0.6667, 0.6667, 0.4894], ["N", 0.8333, 1.0, 0.4894], ["N", 0.6667, 0.1667, 0.4894], ["N", 0.8333, 0.5, 0.4894], ["N", 0.0, 0.8333, 0.4894], ["N", 1.0, 0.3333, 0.4894], ["Ga", 0.1667, 0.6667, 0.4463], ["Ga", 0.3333, 1.0, 0.4463], ["Ga", 0.1667, 0.1667, 0.4463], ["Ga", 0.3333, 0.5, 0.4463], ["Ga", 0.5, 0.8333, 0.4463], ["Ga", 0.5, 0.3333, 0.4463], ["Ga", 0.6667, 0.6667, 0.4463], ["Ga", 0.8333, 1.0, 0.4463], ["Ga", 0.6667, 0.1667, 0.4463], ["Ga", 0.8333, 0.5, 0.4463], ["Ga", 0.0, 0.8333, 0.4463], ["Ga", 1.0, 0.3333, 0.4463], ["N", 0.0, 0.5, 0.4322], ["N", 0.1667, 0.8333, 0.4322], ["N", 0.0, 0.0, 0.4322], ["N", 0.1667, 0.3333, 0.4322], ["N", 0.3333, 0.6667, 0.4322], ["N", 0.3333, 0.1667, 0.4322], ["N", 0.5, 0.5, 0.4322], ["N", 0.6667, 0.8333, 0.4322], ["N", 0.5, 0.0, 0.4322], ["N", 0.6667, 0.3333, 0.4322], ["N", 0.8333, 0.6667, 0.4322], ["N", 0.8333, 0.1667, 0.4322], ["Ga", 0.0, 0.5, 0.3891], ["Ga", 0.1667, 0.8333, 0.3891], ["Ga", 0.0, 0.0, 0.3891], ["Ga", 0.1667, 0.3333, 0.3891], ["Ga", 0.3333, 0.6667, 0.3891], ["Ga", 0.3333, 0.1667, 0.3891], ["Ga", 0.5, 0.5, 0.3891], ["Ga", 0.6667, 0.8333, 0.3891], ["Ga", 0.5, 0.0, 0.3891], ["Ga", 0.6667, 0.3333, 0.3891], ["Ga", 0.8333, 0.6667, 0.3891], ["Ga", 0.8333, 0.1667, 0.3891], ["N", 0.1667, 0.6667, 0.375], ["N", 0.3333, 1.0, 0.375], ["N", 0.1667, 0.1667, 0.375], ["N", 0.3333, 0.5, 0.375], ["N", 0.5, 0.8333, 0.375], ["N", 0.5, 0.3333, 0.375], ["N", 0.6667, 0.6667, 0.375], ["N", 0.8333, 1.0, 0.375], ["N", 0.6667, 0.1667, 0.375], ["N", 0.8333, 0.5, 0.375], ["N", 0.0, 0.8333, 0.375], ["N", 1.0, 0.3333, 0.375], ["H", 0.3333, 1.0, 0.3526], ["H", 0.1667, 0.1667, 0.3526], ["H", 0.3333, 0.5, 0.3526], ["H", 0.5, 0.8333, 0.3526], ["H", 0.6667, 0.6667, 0.3526], ["H", 0.6667, 0.1667, 0.3526], ["H", 0.8333, 0.5, 0.3526], ["H", 0.0, 0.8333, 0.3526], ["H", 1.0, 0.3333, 0.3526], ["Ga", 0.9968, 0.497, 0.0014], ["Ga", 0.1675, 0.8256, 0.9998], ["Ga", 0.9975, 0.997, 0.0017], ["Ga", 0.1652, 0.3305, 0.9982], ["Ga", 0.3353, 0.664, 0.0024], ["Ga", 0.3309, 0.1607, 0.997], ["Ga", 0.4963, 0.4932, 0.0015], ["Ga", 0.664, 0.8297, 0.0024], ["Ga", 0.5048, 0.9987, 0.9948], ["Ga", 0.6672, 0.3347, 0.0015], ["Ga", 0.8286, 0.6677, 0.0043], ["Ga", 0.8282, 0.1615, 0.9999], ["N", 0.1654, 0.6622, 0.0148], ["N", 0.3349, 0.9957, 0.0113], ["N", 0.1683, 0.1659, 0.013], ["N", 0.3295, 0.4941, 0.0147], ["N", 0.4979, 0.8349, 0.0141], ["N", 0.4955, 0.3251, 0.0141], ["N", 0.6588, 0.6601, 0.0163], ["N", 0.8323, 0.9981, 0.0151], ["N", 0.6642, 0.1652, 0.0133], ["N", 0.8333, 0.5002, 0.0154], ["N", 0.0038, 0.8326, 0.0144], ["N", 0.9982, 0.3298, 0.0131], ["Ga", 0.1665, 0.6666, 0.0577], ["Ga", 0.3348, 0.0, 0.0556], ["Ga", 0.1682, 0.1675, 0.0566], ["Ga", 0.3325, 0.4986, 0.0575], ["Ga", 0.4998, 0.8349, 0.057], ["Ga", 0.4988, 0.3316, 0.0571], ["Ga", 0.6649, 0.6656, 0.0585], ["Ga", 0.8334, 0.0002, 0.0577], ["Ga", 0.6657, 0.1655, 0.0566], ["Ga", 0.8333, 0.4994, 0.0581], ["Ga", 0.0016, 0.834, 0.0577], ["Ga", 0.0001, 0.3326, 0.0568], ["N", 0.0, 0.5, 0.0713], ["N", 0.1667, 0.8333, 0.0713], ["N", 0.0, 0.0, 0.0713], ["N", 0.1667, 0.3333, 0.0713], ["N", 0.3333, 0.6667, 0.0713], ["N", 0.3333, 0.1667, 0.0713], ["N", 0.5, 0.5, 0.0713], ["N", 0.6667, 0.8333, 0.0713], ["N", 0.5, 0.0, 0.0713], ["N", 0.6667, 0.3333, 0.0713], ["N", 0.8333, 0.6667, 0.0713], ["N", 0.8333, 0.1667, 0.0713], ["Ga", 0.0, 0.5, 0.1144], ["Ga", 0.1667, 0.8333, 0.1144], ["Ga", 0.0, 0.0, 0.1144], ["Ga", 0.1667, 0.3333, 0.1144], ["Ga", 0.3333, 0.6667, 0.1144], ["Ga", 0.3333, 0.1667, 0.1144], ["Ga", 0.5, 0.5, 0.1144], ["Ga", 0.6667, 0.8333, 0.1144], ["Ga", 0.5, 0.0, 0.1144], ["Ga", 0.6667, 0.3333, 0.1144], ["Ga", 0.8333, 0.6667, 0.1144], ["Ga", 0.8333, 0.1667, 0.1144], ["N", 0.1667, 0.6667, 0.1285], ["N", 0.3333, 1.0, 0.1285], ["N", 0.1667, 0.1667, 0.1285], ["N", 0.3333, 0.5, 0.1285], ["N", 0.5, 0.8333, 0.1285], ["N", 0.5, 0.3333, 0.1285], ["N", 0.6667, 0.6667, 0.1285], ["N", 0.8333, 1.0, 0.1285], ["N", 0.6667, 0.1667, 0.1285], ["N", 0.8333, 0.5, 0.1285], ["N", 0.0, 0.8333, 0.1285], ["N", 1.0, 0.3333, 0.1285], ["Ga", 0.1667, 0.6667, 0.1716], ["Ga", 0.3333, 1.0, 0.1716], ["Ga", 0.1667, 0.1667, 0.1716], ["Ga", 0.3333, 0.5, 0.1716], ["Ga", 0.5, 0.8333, 0.1716], ["Ga", 0.5, 0.3333, 0.1716], ["Ga", 0.6667, 0.6667, 0.1716], ["Ga", 0.8333, 1.0, 0.1716], ["Ga", 0.6667, 0.1667, 0.1716], ["Ga", 0.8333, 0.5, 0.1716], ["Ga", 0.0, 0.8333, 0.1716], ["Ga", 1.0, 0.3333, 0.1716], ["N", 0.0, 0.5, 0.1857], ["N", 0.1667, 0.8333, 0.1857], ["N", 0.0, 0.0, 0.1857], ["N", 0.1667, 0.3333, 0.1857], ["N", 0.3333, 0.6667, 0.1857], ["N", 0.3333, 0.1667, 0.1857], ["N", 0.5, 0.5, 0.1857], ["N", 0.6667, 0.8333, 0.1857], ["N", 0.5, 0.0, 0.1857], ["N", 0.6667, 0.3333, 0.1857], ["N", 0.8333, 0.6667, 0.1857], ["N", 0.8333, 0.1667, 0.1857], ["Ga", 0.0, 0.5, 0.2288], ["Ga", 0.1667, 0.8333, 0.2288], ["Ga", 0.0, 0.0, 0.2288], ["Ga", 0.1667, 0.3333, 0.2288], ["Ga", 0.3333, 0.6667, 0.2288], ["Ga", 0.3333, 0.1667, 0.2288], ["Ga", 0.5, 0.5, 0.2288], ["Ga", 0.6667, 0.8333, 0.2288], ["Ga", 0.5, 0.0, 0.2288], ["Ga", 0.6667, 0.3333, 0.2288], ["Ga", 0.8333, 0.6667, 0.2288], ["Ga", 0.8333, 0.1667, 0.2288], ["N", 0.1667, 0.6667, 0.2429], ["N", 0.3333, 1.0, 0.2429], ["N", 0.1667, 0.1667, 0.2429], ["N", 0.3333, 0.5, 0.2429], ["N", 0.5, 0.8333, 0.2429], ["N", 0.5, 0.3333, 0.2429], ["N", 0.6667, 0.6667, 0.2429], ["N", 0.8333, 1.0, 0.2429], ["N", 0.6667, 0.1667, 0.2429], ["N", 0.8333, 0.5, 0.2429], ["N", 0.0, 0.8333, 0.2429], ["N", 1.0, 0.3333, 0.2429], ["H", 0.3333, 1.0, 0.2654], ["H", 0.1667, 0.1667, 0.2654], ["H", 0.3333, 0.5, 0.2654], ["H", 0.5, 0.8333, 0.2654], ["H", 0.6667, 0.6667, 0.2654], ["H", 0.6667, 0.1667, 0.2654], ["H", 0.8333, 0.5, 0.2654], ["H", 0.0, 0.8333, 0.2654], ["H", 1.0, 0.3333, 0.2654], ["O", 0.0012, 0.6746, 0.7098], ["O", 0.4736, 0.6771, 0.708], ["O", 0.7961, 0.9723, 0.9159], ["O", 0.125, 0.441, 0.8475], ["O", 0.1546, 0.3218, 0.9557], ["O", 0.2043, 0.6514, 0.8108], ["Al", 0.8196, 0.3567, 0.677], ["O", 0.5194, 0.6534, 0.9164], ["O", 0.874, 0.403, 0.8532], ["O", 0.7306, 0.7485, 0.8809], ["Al", 0.3026, 0.8396, 0.8073], ["O", 0.6032, 0.2284, 0.9118], ["Hf", 0.0134, 0.4284, 0.8849], ["O", 0.9427, 0.2283, 0.7488], ["O", 0.9891, 0.6827, 0.8348], ["Hf", 0.3703, 0.0411, 0.6889], ["Al", 0.5827, 0.3564, 0.7289], ["O", 0.5075, 0.0162, 0.6598], ["Al", 0.1658, 0.6376, 0.9448], ["Hf", 0.6622, 0.5308, 0.7891], ["Hf", 0.8393, 0.5486, 0.9389], ["O", 0.2718, 0.4195, 0.719], ["O", 0.4277, 0.5868, 0.856], ["O", 0.6711, 0.9785, 0.7104], ["O", 0.6716, 0.527, 0.9172], ["O", 0.9665, 0.4811, 0.655], ["O", 0.5347, 0.4681, 0.7043], ["O", 0.8046, 0.5809, 0.7541], ["O", 0.6462, 0.0245, 0.8771], ["Hf", 0.1863, 0.8091, 0.7388], ["O", 0.6844, 0.1669, 0.818], ["O", 0.9628, 0.1374, 0.8617], ["O", 0.1753, 0.9463, 0.7082], ["O", 0.1991, 0.9391, 0.8963], ["O", 0.8009, 0.7321, 0.8047], ["O", 0.0905, 0.0873, 0.9099], ["Hf", 0.3406, 0.4994, 0.9343], ["O", 0.7071, 0.0248, 0.7681], ["Al", 0.5634, 0.0278, 0.8421], ["Hf", 0.5468, 0.5507, 0.8803], ["O", 0.3311, 0.1423, 0.9546], ["O", 0.1963, 0.6286, 0.7244], ["O", 0.3075, 0.6335, 0.9621], ["Al", 0.6601, 0.4975, 0.675], ["O", 0.8163, 0.6595, 0.6599], ["Hf", 0.4513, 0.5636, 0.7486], ["O", 0.5109, 0.4119, 0.7588], ["O", 0.399, 0.3821, 0.9062], ["O", 0.454, 0.8724, 0.8249], ["Hf", 0.8669, 0.0355, 0.7312], ["Hf", 0.3263, 0.5499, 0.8184], ["O", 0.9636, 0.3043, 0.8041], ["Al", 0.5007, 0.8378, 0.7239], ["Hf", 0.7313, 0.7656, 0.9307], ["Hf", 0.1097, 0.4248, 0.7419], ["O", 0.4749, 0.1901, 0.7142], ["O", 0.6792, 0.3765, 0.9613], ["Al", 0.1273, 0.0269, 0.8769], ["O", 0.3759, 0.8838, 0.7119], ["Al", 0.8684, 0.4834, 0.7353], ["O", 0.976, 0.8966, 0.8573], ["O", 0.4922, 0.7716, 0.7595], ["Hf", 0.3286, 0.1688, 0.8235], ["Hf", 0.1182, 0.6116, 0.6831], ["O", 0.7114, 0.3114, 0.7494], ["Hf", 0.9949, 0.508, 0.8148], ["Hf", 0.1329, 0.9467, 0.9346], ["Hf", 0.7906, 0.9567, 0.8677], ["Hf", 0.0714, 0.2342, 0.8267], ["Hf", 0.784, 0.223, 0.7775], ["O", 0.7463, 0.4393, 0.7031], ["O", 0.5136, 0.61, 0.7984], ["O", 0.5256, 0.5131, 0.6531], ["O", 0.6664, 0.6899, 0.7559], ["O", 0.9474, 0.5649, 0.8999], ["O", 0.9887, 0.4905, 0.7658], ["O", 0.2947, 0.1414, 0.661], ["O", 0.246, 0.1767, 0.8593], ["O", 0.6966, 0.5159, 0.8593], ["O", 0.9616, 0.4189, 0.7071], ["Al", 0.8558, 0.7633, 0.7515], ["O", 0.5397, 0.0131, 0.9546], ["O", 0.6722, 0.88, 0.6558], ["O", 0.2747, 0.3473, 0.8173], ["O", 0.1699, 0.8005, 0.9565], ["O", 0.6564, 0.8122, 0.9635], ["O", 0.8712, 0.9283, 0.767], ["O", 0.1839, 0.5441, 0.9137], ["O", 0.1397, 0.7869, 0.6593], ["O", 0.6737, 0.3572, 0.6554], ["O", 0.2641, 0.4951, 0.772], ["O", 0.7837, 0.4409, 0.8042], ["Hf", 0.0139, 0.8687, 0.8092], ["O", 0.5221, 0.3503, 0.8161], ["Hf", 0.9856, 0.1518, 0.9353], ["O", 0.0182, 0.9893, 0.6569], ["Hf", 0.504, 0.312, 0.9336], ["O", 0.2855, 0.6121, 0.6598], ["O", 0.9095, 0.2593, 0.9092], ["O", 0.4813, 0.1375, 0.8471], ["O", 0.3138, 0.8818, 0.7704], ["O", 0.7219, 0.9202, 0.8278], ["Hf", 0.981, 0.8206, 0.6844], ["Al", 0.6628, 0.0131, 0.6726], ["Al", 0.1388, 0.1534, 0.675], ["O", 0.9962, 0.524, 0.9601], ["O", 0.0345, 0.1273, 0.7056], ["O", 0.8264, 0.1526, 0.9593], ["O", 0.0992, 0.081, 0.808], ["O", 0.0357, 0.8159, 0.7667], ["O", 0.0036, 0.0017, 0.961], ["Hf", 0.6678, 0.8361, 0.7871], ["O", 0.816, 0.6806, 0.9642], ["O", 0.2001, 0.3238, 0.6591], ["Hf", 0.6663, 0.3263, 0.8395], ["O", 0.4565, 0.4513, 0.9617], ["Hf", 0.6776, 0.102, 0.9233], ["Hf", 0.3809, 0.5067, 0.6823], ["Hf", 0.8868, 0.6851, 0.8723], ["O", 0.9319, 0.7769, 0.9171], ["O", 0.7972, 0.1874, 0.6619], ["O", 0.2289, 0.9464, 0.8191], ["O", 0.8708, 0.8406, 0.7155]]}, "structure_after_r2scan": {"lattice_angstrom": [[9.567, 5.524, 0.0], [-9.567, 5.524, 0.0], [0.0, 0.0, 45.407]], "sites_fractional": [["Ga", 0.9947, 0.4992, 0.6149], ["Ga", 0.1634, 0.8281, 0.6186], ["Ga", 0.9992, 0.9991, 0.6167], ["Ga", 0.1717, 0.3355, 0.6188], ["Ga", 0.3289, 0.6627, 0.6188], ["Ga", 0.3289, 0.1659, 0.6196], ["Ga", 0.5038, 0.5026, 0.614], ["Ga", 0.6672, 0.8385, 0.618], ["Ga", 0.4992, 0.0007, 0.6187], ["Ga", 0.6641, 0.3338, 0.6162], ["Ga", 0.8304, 0.6666, 0.6184], ["Ga", 0.8327, 0.1719, 0.6197], ["N", 0.1655, 0.6648, 0.6034], ["N", 0.3305, 0.9987, 0.6056], ["N", 0.1664, 0.1673, 0.6037], ["N", 0.3338, 0.5012, 0.6034], ["N", 0.4937, 0.8313, 0.6045], ["N", 0.4947, 0.3286, 0.6032], ["N", 0.6704, 0.6742, 0.6028], ["N", 0.8367, 0.0076, 0.6039], ["N", 0.6659, 0.1665, 0.6037], ["N", 0.8299, 0.5023, 0.6022], ["N", 0.9988, 0.8311, 0.6041], ["N", 0.002, 0.3329, 0.6048], ["Ga", 0.1674, 0.6671, 0.5606], ["Ga", 0.3331, 0.0, 0.5617], ["Ga", 0.1671, 0.1671, 0.561], ["Ga", 0.3326, 0.5003, 0.5606], ["Ga", 0.4988, 0.8328, 0.5613], ["Ga", 0.4987, 0.3316, 0.5605], ["Ga", 0.6684, 0.6688, 0.5604], ["Ga", 0.834, 0.0016, 0.5611], ["Ga", 0.6668, 0.1662, 0.5609], ["Ga", 0.8326, 0.5009, 0.56], ["Ga", 0.9996, 0.8325, 0.561], ["Ga", 0.0001, 0.332, 0.5612], ["N", 0.0, 0.5, 0.5466], ["N", 0.1667, 0.8333, 0.5466], ["N", 0.0, 0.0, 0.5466], ["N", 0.1667, 0.3333, 0.5466], ["N", 0.3333, 0.6667, 0.5466], ["N", 0.3333, 0.1667, 0.5466], ["N", 0.5, 0.5, 0.5466], ["N", 0.6667, 0.8333, 0.5466], ["N", 0.5, 0.0, 0.5466], ["N", 0.6667, 0.3333, 0.5466], ["N", 0.8333, 0.6667, 0.5466], ["N", 0.8333, 0.1667, 0.5466], ["Ga", 0.0, 0.5, 0.5035], ["Ga", 0.1667, 0.8333, 0.5035], ["Ga", 0.0, 0.0, 0.5035], ["Ga", 0.1667, 0.3333, 0.5035], ["Ga", 0.3333, 0.6667, 0.5035], ["Ga", 0.3333, 0.1667, 0.5035], ["Ga", 0.5, 0.5, 0.5035], ["Ga", 0.6667, 0.8333, 0.5035], ["Ga", 0.5, 0.0, 0.5035], ["Ga", 0.6667, 0.3333, 0.5035], ["Ga", 0.8333, 0.6667, 0.5035], ["Ga", 0.8333, 0.1667, 0.5035], ["N", 0.1667, 0.6667, 0.4894], ["N", 0.3333, 1.0, 0.4894], ["N", 0.1667, 0.1667, 0.4894], ["N", 0.3333, 0.5, 0.4894], ["N", 0.5, 0.8333, 0.4894], ["N", 0.5, 0.3333, 0.4894], ["N", 0.6667, 0.6667, 0.4894], ["N", 0.8333, 1.0, 0.4894], ["N", 0.6667, 0.1667, 0.4894], ["N", 0.8333, 0.5, 0.4894], ["N", 0.0, 0.8333, 0.4894], ["N", 1.0, 0.3333, 0.4894], ["Ga", 0.1667, 0.6667, 0.4463], ["Ga", 0.3333, 1.0, 0.4463], ["Ga", 0.1667, 0.1667, 0.4463], ["Ga", 0.3333, 0.5, 0.4463], ["Ga", 0.5, 0.8333, 0.4463], ["Ga", 0.5, 0.3333, 0.4463], ["Ga", 0.6667, 0.6667, 0.4463], ["Ga", 0.8333, 1.0, 0.4463], ["Ga", 0.6667, 0.1667, 0.4463], ["Ga", 0.8333, 0.5, 0.4463], ["Ga", 0.0, 0.8333, 0.4463], ["Ga", 1.0, 0.3333, 0.4463], ["N", 0.0, 0.5, 0.4322], ["N", 0.1667, 0.8333, 0.4322], ["N", 0.0, 0.0, 0.4322], ["N", 0.1667, 0.3333, 0.4322], ["N", 0.3333, 0.6667, 0.4322], ["N", 0.3333, 0.1667, 0.4322], ["N", 0.5, 0.5, 0.4322], ["N", 0.6667, 0.8333, 0.4322], ["N", 0.5, 0.0, 0.4322], ["N", 0.6667, 0.3333, 0.4322], ["N", 0.8333, 0.6667, 0.4322], ["N", 0.8333, 0.1667, 0.4322], ["Ga", 0.0, 0.5, 0.3891], ["Ga", 0.1667, 0.8333, 0.3891], ["Ga", 0.0, 0.0, 0.3891], ["Ga", 0.1667, 0.3333, 0.3891], ["Ga", 0.3333, 0.6667, 0.3891], ["Ga", 0.3333, 0.1667, 0.3891], ["Ga", 0.5, 0.5, 0.3891], ["Ga", 0.6667, 0.8333, 0.3891], ["Ga", 0.5, 0.0, 0.3891], ["Ga", 0.6667, 0.3333, 0.3891], ["Ga", 0.8333, 0.6667, 0.3891], ["Ga", 0.8333, 0.1667, 0.3891], ["N", 0.1667, 0.6667, 0.375], ["N", 0.3333, 1.0, 0.375], ["N", 0.1667, 0.1667, 0.375], ["N", 0.3333, 0.5, 0.375], ["N", 0.5, 0.8333, 0.375], ["N", 0.5, 0.3333, 0.375], ["N", 0.6667, 0.6667, 0.375], ["N", 0.8333, 1.0, 0.375], ["N", 0.6667, 0.1667, 0.375], ["N", 0.8333, 0.5, 0.375], ["N", 0.0, 0.8333, 0.375], ["N", 1.0, 0.3333, 0.375], ["H", 0.3333, 1.0, 0.3526], ["H", 0.1667, 0.1667, 0.3526], ["H", 0.3333, 0.5, 0.3526], ["H", 0.5, 0.8333, 0.3526], ["H", 0.6667, 0.6667, 0.3526], ["H", 0.6667, 0.1667, 0.3526], ["H", 0.8333, 0.5, 0.3526], ["H", 0.0, 0.8333, 0.3526], ["H", 1.0, 0.3333, 0.3526], ["Ga", 0.9995, 0.4997, 0.0011], ["Ga", 0.1698, 0.8285, 0.9996], ["Ga", 0.9997, 0.9998, 0.0013], ["Ga", 0.1682, 0.3334, 0.998], ["Ga", 0.3378, 0.6668, 0.0024], ["Ga", 0.334, 0.164, 0.997], ["Ga", 0.4986, 0.4959, 0.0014], ["Ga", 0.6663, 0.8325, 0.0022], ["Ga", 0.5071, 0.0018, 0.9949], ["Ga", 0.6705, 0.338, 0.0011], ["Ga", 0.831, 0.6701, 0.0038], ["Ga", 0.8307, 0.1639, 0.9999], ["N", 0.1679, 0.6649, 0.0148], ["N", 0.3369, 0.9983, 0.0114], ["N", 0.1707, 0.1685, 0.013], ["N", 0.3318, 0.4967, 0.0147], ["N", 0.5003, 0.8375, 0.0142], ["N", 0.4983, 0.3279, 0.014], ["N", 0.6615, 0.6627, 0.0162], ["N", 0.8347, 0.0006, 0.0152], ["N", 0.6669, 0.1682, 0.0133], ["N", 0.8363, 0.5033, 0.0153], ["N", 0.006, 0.8352, 0.0143], ["N", 0.0009, 0.3326, 0.0131], ["Ga", 0.1666, 0.6668, 0.0575], ["Ga", 0.3349, 0.0004, 0.0556], ["Ga", 0.1684, 0.1679, 0.0564], ["Ga", 0.3326, 0.4988, 0.0573], ["Ga", 0.5, 0.8352, 0.057], ["Ga", 0.4991, 0.3318, 0.0569], ["Ga", 0.6652, 0.6659, 0.0582], ["Ga", 0.8337, 0.0005, 0.0576], ["Ga", 0.6659, 0.166, 0.0564], ["Ga", 0.8336, 0.4999, 0.0579], ["Ga", 0.0018, 0.8343, 0.0574], ["Ga", 0.0005, 0.3329, 0.0566], ["N", 0.0, 0.5, 0.0713], ["N", 0.1667, 0.8333, 0.0713], ["N", 0.0, 0.0, 0.0713], ["N", 0.1667, 0.3333, 0.0713], ["N", 0.3333, 0.6667, 0.0713], ["N", 0.3333, 0.1667, 0.0713], ["N", 0.5, 0.5, 0.0713], ["N", 0.6667, 0.8333, 0.0713], ["N", 0.5, 0.0, 0.0713], ["N", 0.6667, 0.3333, 0.0713], ["N", 0.8333, 0.6667, 0.0713], ["N", 0.8333, 0.1667, 0.0713], ["Ga", 0.0, 0.5, 0.1144], ["Ga", 0.1667, 0.8333, 0.1144], ["Ga", 0.0, 0.0, 0.1144], ["Ga", 0.1667, 0.3333, 0.1144], ["Ga", 0.3333, 0.6667, 0.1144], ["Ga", 0.3333, 0.1667, 0.1144], ["Ga", 0.5, 0.5, 0.1144], ["Ga", 0.6667, 0.8333, 0.1144], ["Ga", 0.5, 0.0, 0.1144], ["Ga", 0.6667, 0.3333, 0.1144], ["Ga", 0.8333, 0.6667, 0.1144], ["Ga", 0.8333, 0.1667, 0.1144], ["N", 0.1667, 0.6667, 0.1285], ["N", 0.3333, 1.0, 0.1285], ["N", 0.1667, 0.1667, 0.1285], ["N", 0.3333, 0.5, 0.1285], ["N", 0.5, 0.8333, 0.1285], ["N", 0.5, 0.3333, 0.1285], ["N", 0.6667, 0.6667, 0.1285], ["N", 0.8333, 1.0, 0.1285], ["N", 0.6667, 0.1667, 0.1285], ["N", 0.8333, 0.5, 0.1285], ["N", 0.0, 0.8333, 0.1285], ["N", 1.0, 0.3333, 0.1285], ["Ga", 0.1667, 0.6667, 0.1716], ["Ga", 0.3333, 1.0, 0.1716], ["Ga", 0.1667, 0.1667, 0.1716], ["Ga", 0.3333, 0.5, 0.1716], ["Ga", 0.5, 0.8333, 0.1716], ["Ga", 0.5, 0.3333, 0.1716], ["Ga", 0.6667, 0.6667, 0.1716], ["Ga", 0.8333, 1.0, 0.1716], ["Ga", 0.6667, 0.1667, 0.1716], ["Ga", 0.8333, 0.5, 0.1716], ["Ga", 0.0, 0.8333, 0.1716], ["Ga", 1.0, 0.3333, 0.1716], ["N", 0.0, 0.5, 0.1857], ["N", 0.1667, 0.8333, 0.1857], ["N", 0.0, 0.0, 0.1857], ["N", 0.1667, 0.3333, 0.1857], ["N", 0.3333, 0.6667, 0.1857], ["N", 0.3333, 0.1667, 0.1857], ["N", 0.5, 0.5, 0.1857], ["N", 0.6667, 0.8333, 0.1857], ["N", 0.5, 0.0, 0.1857], ["N", 0.6667, 0.3333, 0.1857], ["N", 0.8333, 0.6667, 0.1857], ["N", 0.8333, 0.1667, 0.1857], ["Ga", 0.0, 0.5, 0.2288], ["Ga", 0.1667, 0.8333, 0.2288], ["Ga", 0.0, 0.0, 0.2288], ["Ga", 0.1667, 0.3333, 0.2288], ["Ga", 0.3333, 0.6667, 0.2288], ["Ga", 0.3333, 0.1667, 0.2288], ["Ga", 0.5, 0.5, 0.2288], ["Ga", 0.6667, 0.8333, 0.2288], ["Ga", 0.5, 0.0, 0.2288], ["Ga", 0.6667, 0.3333, 0.2288], ["Ga", 0.8333, 0.6667, 0.2288], ["Ga", 0.8333, 0.1667, 0.2288], ["N", 0.1667, 0.6667, 0.2429], ["N", 0.3333, 1.0, 0.2429], ["N", 0.1667, 0.1667, 0.2429], ["N", 0.3333, 0.5, 0.2429], ["N", 0.5, 0.8333, 0.2429], ["N", 0.5, 0.3333, 0.2429], ["N", 0.6667, 0.6667, 0.2429], ["N", 0.8333, 1.0, 0.2429], ["N", 0.6667, 0.1667, 0.2429], ["N", 0.8333, 0.5, 0.2429], ["N", 0.0, 0.8333, 0.2429], ["N", 1.0, 0.3333, 0.2429], ["H", 0.3333, 1.0, 0.2654], ["H", 0.1667, 0.1667, 0.2654], ["H", 0.3333, 0.5, 0.2654], ["H", 0.5, 0.8333, 0.2654], ["H", 0.6667, 0.6667, 0.2654], ["H", 0.6667, 0.1667, 0.2654], ["H", 0.8333, 0.5, 0.2654], ["H", 0.0, 0.8333, 0.2654], ["H", 1.0, 0.3333, 0.2654], ["O", 0.0105, 0.6825, 0.7101], ["O", 0.4839, 0.6889, 0.7081], ["O", 0.8023, 0.981, 0.916], ["O", 0.1391, 0.4504, 0.8487], ["O", 0.1598, 0.3281, 0.956], ["O", 0.2148, 0.6615, 0.8119], ["Al", 0.8272, 0.3637, 0.6773], ["O", 0.5285, 0.6624, 0.9166], ["O", 0.8848, 0.4139, 0.8531], ["O", 0.7408, 0.7584, 0.8811], ["Al", 0.3089, 0.8498, 0.8085], ["O", 0.6106, 0.2369, 0.9123], ["Hf", 0.0209, 0.436, 0.8846], ["O", 0.9566, 0.2404, 0.7493], ["O", 0.0003, 0.6952, 0.8342], ["Hf", 0.3824, 0.0521, 0.6897], ["Al", 0.5972, 0.369, 0.7296], ["O", 0.5148, 0.0224, 0.6601], ["Al", 0.1716, 0.6438, 0.9447], ["Hf", 0.6746, 0.5414, 0.7897], ["Hf", 0.8475, 0.5584, 0.9381], ["O", 0.2829, 0.4287, 0.719], ["O", 0.4414, 0.5992, 0.8561], ["O", 0.6858, 0.9888, 0.7107], ["O", 0.6776, 0.5321, 0.9172], ["O", 0.9724, 0.4868, 0.655], ["O", 0.5479, 0.4831, 0.7053], ["O", 0.8154, 0.5891, 0.7544], ["O", 0.6539, 0.0347, 0.8776], ["Hf", 0.1988, 0.8167, 0.7391], ["O", 0.6925, 0.1755, 0.8184], ["O", 0.9696, 0.1489, 0.8622], ["O", 0.1866, 0.9537, 0.7081], ["O", 0.207, 0.9499, 0.8961], ["O", 0.8105, 0.7421, 0.8055], ["O", 0.0971, 0.0956, 0.9099], ["Hf", 0.3483, 0.5081, 0.9336], ["O", 0.7244, 0.0358, 0.7684], ["Al", 0.5696, 0.039, 0.8431], ["Hf", 0.5582, 0.5612, 0.8802], ["O", 0.3371, 0.1498, 0.9549], ["O", 0.2088, 0.6385, 0.7237], ["O", 0.313, 0.6399, 0.9623], ["Al", 0.6681, 0.5052, 0.6755], ["O", 0.8238, 0.6668, 0.6603], ["Hf", 0.4662, 0.5748, 0.7486], ["O", 0.5237, 0.4221, 0.7593], ["O", 0.4064, 0.3916, 0.906], ["O", 0.4588, 0.8834, 0.8266], ["Hf", 0.8824, 0.0467, 0.7322], ["Hf", 0.3398, 0.5628, 0.8183], ["O", 0.9757, 0.3165, 0.8047], ["Al", 0.5155, 0.85, 0.7246], ["Hf", 0.7398, 0.7758, 0.9308], ["Hf", 0.1242, 0.437, 0.7424], ["O", 0.4869, 0.2044, 0.7141], ["O", 0.6857, 0.3849, 0.9614], ["Al", 0.1356, 0.0382, 0.8768], ["O", 0.3927, 0.8998, 0.7134], ["Al", 0.8815, 0.4941, 0.7354], ["O", 0.9852, 0.9096, 0.857], ["O", 0.5075, 0.7833, 0.7599], ["Hf", 0.3385, 0.1842, 0.8235], ["Hf", 0.1245, 0.6174, 0.6829], ["O", 0.7251, 0.3213, 0.7495], ["Hf", 0.0055, 0.5207, 0.8145], ["Hf", 0.1387, 0.9542, 0.9343], ["Hf", 0.7991, 0.9669, 0.8678], ["Hf", 0.0844, 0.2485, 0.8279], ["Hf", 0.7958, 0.2324, 0.7782], ["O", 0.7563, 0.4483, 0.7033], ["O", 0.5272, 0.6214, 0.7985], ["O", 0.5312, 0.5162, 0.6535], ["O", 0.6805, 0.701, 0.7561], ["O", 0.9573, 0.5751, 0.8995], ["O", 0.0041, 0.5059, 0.7658], ["O", 0.3026, 0.1471, 0.6611], ["O", 0.2504, 0.189, 0.8589], ["O", 0.708, 0.5266, 0.8593], ["O", 0.9713, 0.4275, 0.7073], ["Al", 0.8679, 0.7713, 0.7513], ["O", 0.5434, 0.0203, 0.9549], ["O", 0.6778, 0.8867, 0.6556], ["O", 0.2884, 0.361, 0.8175], ["O", 0.1743, 0.8062, 0.9566], ["O", 0.6623, 0.8205, 0.9634], ["O", 0.8886, 0.9381, 0.7681], ["O", 0.1905, 0.5507, 0.9139], ["O", 0.145, 0.7913, 0.6592], ["O", 0.6808, 0.364, 0.6557], ["O", 0.2787, 0.5089, 0.772], ["O", 0.7937, 0.4488, 0.8041], ["Hf", 0.0234, 0.8857, 0.808], ["O", 0.5335, 0.3622, 0.8164], ["Hf", 0.9911, 0.1603, 0.9349], ["O", 0.0257, 0.9968, 0.6571], ["Hf", 0.511, 0.3211, 0.9335], ["O", 0.2923, 0.6186, 0.6597], ["O", 0.9157, 0.269, 0.9097], ["O", 0.4902, 0.1511, 0.8477], ["O", 0.3222, 0.8867, 0.7713], ["O", 0.7299, 0.9294, 0.8282], ["Hf", 0.991, 0.8289, 0.6847], ["Al", 0.6715, 0.0202, 0.6729], ["Al", 0.1488, 0.1609, 0.6751], ["O", 0.0017, 0.5308, 0.9602], ["O", 0.0484, 0.1355, 0.7064], ["O", 0.8315, 0.1585, 0.9596], ["O", 0.1096, 0.0973, 0.8076], ["O", 0.0464, 0.8238, 0.7666], ["O", 0.0068, 0.0078, 0.9608], ["Hf", 0.6815, 0.8459, 0.7876], ["O", 0.8234, 0.6891, 0.964], ["O", 0.2074, 0.3301, 0.6591], ["Hf", 0.6766, 0.3366, 0.8396], ["O", 0.4613, 0.4584, 0.9618], ["Hf", 0.6824, 0.1082, 0.9235], ["Hf", 0.3908, 0.5177, 0.6827], ["Hf", 0.8984, 0.6973, 0.8714], ["O", 0.9395, 0.7836, 0.917], ["O", 0.8041, 0.1941, 0.6619], ["O", 0.2372, 0.9608, 0.8188], ["O", 0.8831, 0.851, 0.7159]]}, "definitions": "The barrier for holes is the channel's valence edge less the insulator's, and that for electrons is the insulator's conduction edge less the channel's. By our own rule, the glass's valence edge passes over one filled level for every 20 anions, which in oxides usually puts it 0.2 to 0.7 eV under the highest, and with nitrogen can put it further. Its conduction edge passes over up to as many empty levels that are spread over fewer than ten atoms.", "notes_on_the_results": {"known_limit": "Against 12 measured cases on GaN and SiC, ten of this method's conduction edges were within about 0.8 eV, as often high as low. MgO's was about 3 eV too low, and that of an oxide of Al and Ti 1.5 eV too high. So a change in the barrier for electrons between insulators was no better than predicting none. "}, "run_times": ["r²SCAN and HSE06 on the channel's crystal (4 atoms): 11 s on 16 vCPUs (Intel Xeon).", "melt, quench and vibrations of the glass with PET-MAD, 6 runs (114 atoms): 2,317 to 2,909 s each on 4 vCPUs (AMD EPYC).", "r²SCAN relaxation of the glass in the DFT code, 6 runs (114 atoms): 196 to 564 s each on 16 vCPUs (AMD EPYC, Intel Xeon).", "levels of the glass in the DFT code, once with HSE06 and twice with dielectric-dependent PBE0, 6 runs (114 atoms): 466 to 752 s each on 16 vCPUs (AMD EPYC).", "melt and quench of the insulator on the channel with PET-MAD, 10 runs (291 atoms): 1,087 to 5,585 s each on 16 vCPUs (AMD EPYC, Intel Xeon).", "r²SCAN relaxation of the stack in the DFT code, 10 runs (381 atoms): 429 to 1,017 s each on 16 vCPUs (AMD EPYC, Intel Xeon)."]}